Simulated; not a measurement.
{"material": "amorphous SiO₂/largely crystalline HfO₂ with an oxide layer of 75% Nb and 25% Y", "family": "dipole layers between amorphous silica and largely crystalline hafnia", "design": {"dopant": "Y", "codopant": "Nb", "share": 75}, "added_cations_1e14_per_cm2": {"Nb": 5.44, "Y": 1.81}, "method": "Learned potentials made this structure. NEP89 quenched the two films, and PET-MAD relaxed them, and then, with every mass set to 25 u, melted the middle of the stack at 5000 K, held it at 3200 K for 4.5 ps, cooled it to 1400 K in 9 ps and then to 100 K, and relaxed it. r²SCAN at 500 eV (PAW, Γ point, dipole correction) then relaxed it for up to 12 steps, towards 0.12 eV/Å. Atoms tagged 0 stayed where the potentials put them, and those tagged 2 moved as one body. The undoped stacks' and crystalline oxides' values were calculated beforehand in the DFT code, with the same PAW files. A threshold shift is the vacuum step of a blank, which is the same stack with a layer of HfO₂, less this stack's.", "check_against_measurements": "This method missed its check: for six elements, differences between mean shifts were 0.32 V off, where 0.25 was allowed and predicting no change gives 0.44. That supports a large change's direction, and not its size. The other quantities are unchecked. No measured shift was compared for Nb. Measured with Y alone, in other stacks: −0.14 V for 0.1 nm of its oxide, and −0.22 V for 0.7 nm (Zheng et al., IEEE Transactions on Electron Devices, 2022).", "limits": "There is no silicon channel, gate metal or fixed charge, and the layer was put at the interface by hand. The potentials have no explicit long-range electrostatics. PET-MAD's energies favour large dipoles more than r²SCAN's do, so it probably exaggerates differences between layers. The slab's free faces can set its gap. The melt's height is fixed by an assumed volume for each oxide, which the added thickness mostly repeats.", "note": "This is one small glass. Its step scatters from glass to glass by 0.6 to 1.2 V, depending on the layer, so only the mean of many is a prediction. A state's shares are as the DFT code divides it among the atoms, and another division would give other shares.", "zero_of_the_shifts": "The blank only adds HfO₂ to HfO₂, which should shift nothing, yet its vacuum step lies 0.26 ± 0.05 V from that of the stack with no layer, for an unknown cause. So the zero of these shifts is unsure by about that much, and those from the blank were mostly more negative than the measured ones. This layer's mean shift is negative from the blank and positive from the stack with no layer, so the calculation doesn't show which way it moves a threshold.", "threshold_shift_of_all_cells_V": {"mean": -0.268, "standard_error": 0.062, "cells": 126, "mean_from_the_stack_with_no_layer": 0.007}, "r2SCAN": {"vacuum_step_hafnia_less_silica_eV": -0.741, "slab_gap_eV": 3.582, "highest_filled_state_shares": {"O": 0.95, "Si": 0.0, "Hf": 0.05, "Y": 0.0, "Nb": 0.0}, "lowest_empty_state_shares": {"O": 0.32, "Si": 0.0, "Hf": 0.06, "Y": 0.0, "Nb": 0.62}, "threshold_shift_V": -0.026, "largest_force_left_eV_per_angstrom": 0.096, "dopants": {"Nb": {"effective_coordination_number": 4.34, "oxygen_bond_angstrom": 1.908, "share_of_its_oxygens_on_Si": 0.12, "share_of_its_oxygens_on_Hf": 0.62}, "Y": {"effective_coordination_number": 4.42, "oxygen_bond_angstrom": 2.209, "share_of_its_oxygens_on_Si": 0.4, "share_of_its_oxygens_on_Hf": 0.3}}, "Si_O_Si_bridges": 45, "oxygens_on_one_Si": 6, "O_O_bonds": 0}, "structure_from_the_learned_potentials": {"cell_angstrom": [10.5, 10.5, 30.0], "elements": "O Si Si O O Si Si O O Si O O O O O O Si Si O O O O O Si O O O O O Si O O Si Si Si O O O O O Si O Si O O Si O Si O O O O O O Si Si Si O Si O Si O O O O O Si Si Si O O O O O Hf O O O O O Hf O Hf O Hf O O O O Hf O O O O O Hf O Hf Hf O Hf O O Hf Hf O O O O Hf O O Hf O O Hf Hf O Hf Hf O Hf Hf O O O Hf O O O O Hf O Hf O O Hf Hf O O O O O O O O O O Y Y O Nb O Nb O Nb O Nb O O O O O O Nb O O O O Nb", "tags": "10001001011011011111001100001111101001110010110010011001110010110010011122221221212122121122222112222121121211221221121211111121211221122211111111111111111111111111111111", "positions_angstrom": [[1.415, 1.674, 10.723], [0.858, 0.258, 6.71], [0.683, 7.931, 6.363], [0.767, 7.976, 7.993], [3.322, 2.432, 17.235], [5.648, 7.048, 6.617], [1.409, 3.101, 6.776], [5.874, 5.768, 12.877], [6.904, 7.275, 5.565], [5.393, 0.011, 13.076], [10.366, 10.259, 11.979], [8.52, 2.298, 8.238], [4.769, 1.096, 12.041], [6.62, 9.291, 16.626], [2.857, 6.079, 8.082], [5.544, 9.133, 12.178], [2.805, 9.572, 13.792], [5.025, 2.139, 10.859], [8.293, 5.121, 11.636], [1.782, 9.437, 10.434], [10.346, 3.455, 6.517], [1.143, 9.414, 5.829], [1.063, 3.509, 14.779], [9.462, 9.173, 11.131], [4.306, 6.373, 5.961], [8.108, 4.556, 7.016], [7.948, 8.412, 7.65], [8.141, 2.042, 5.765], [9.514, 7.533, 11.319], [7.601, 2.568, 9.544], [9.0, 3.133, 13.353], [2.148, 6.759, 10.735], [4.86, 5.182, 11.804], [8.178, 8.204, 6.029], [6.627, 8.854, 11.058], [1.36, 10.481, 8.233], [1.685, 6.778, 5.835], [3.8, 2.108, 9.79], [6.228, 9.428, 9.61], [4.298, 10.056, 14.177], [8.206, 0.493, 6.318], [6.148, 6.028, 7.765], [9.088, 3.72, 11.839], [6.993, 0.261, 7.413], [2.84, 8.123, 13.02], [1.381, 0.2, 11.422], [1.627, 2.932, 8.363], [8.802, 3.104, 6.842], [9.862, 9.4, 9.588], [5.395, 8.51, 7.346], [6.852, 3.969, 9.268], [8.672, 2.611, 10.765], [4.512, 5.823, 10.311], [9.749, 0.4, 6.833], [2.838, 5.842, 6.488], [2.298, 2.715, 9.8], [8.361, 6.48, 10.778], [6.974, 7.296, 10.895], [6.639, 9.308, 8.082], [1.596, 1.596, 6.142], [2.349, 6.724, 12.371], [2.412, 4.269, 6.203], [6.741, 0.524, 13.712], [6.374, 1.662, 10.056], [9.667, 7.594, 5.839], [8.064, 9.692, 5.324], [2.979, 5.737, 9.722], [0.899, 9.18, 9.084], [7.376, 5.182, 8.334], [8.47, 6.026, 9.213], [1.099, 6.272, 13.299], [2.429, 4.281, 10.214], [4.568, 6.584, 22.865], [4.238, 8.334, 24.676], [3.089, 10.084, 24.25], [7.046, 4.834, 24.63], [0.655, 4.67, 21.006], [9.491, 8.337, 24.673], [7.089, 10.088, 22.67], [0.806, 1.396, 21.053], [0.425, 1.334, 23.143], [0.543, 8.292, 20.965], [5.682, 4.834, 23.151], [3.061, 1.208, 19.801], [3.092, 3.084, 24.247], [1.794, 4.84, 24.626], [5.481, 3.241, 19.001], [7.095, 6.578, 22.668], [1.918, 9.617, 15.1], [9.893, 8.132, 19.018], [4.565, 3.084, 22.857], [4.564, 10.087, 22.865], [9.816, 6.588, 22.86], [1.793, 1.334, 24.616], [9.49, 4.84, 24.676], [6.612, 10.037, 20.44], [5.9, 8.26, 21.114], [8.345, 6.585, 24.253], [5.68, 1.337, 23.155], [9.488, 1.33, 24.671], [8.344, 3.086, 24.258], [4.61, 4.938, 17.234], [1.84, 3.088, 22.664], [6.922, 2.933, 20.354], [10.041, 4.884, 19.17], [7.095, 3.085, 22.672], [5.885, 1.316, 21.099], [9.816, 3.088, 22.868], [1.142, 3.461, 18.838], [1.958, 3.06, 20.583], [9.81, 10.085, 22.855], [7.049, 8.334, 24.622], [5.539, 7.826, 17.317], [1.84, 10.082, 22.663], [1.844, 6.584, 22.663], [1.296, 3.19, 16.841], [7.291, 6.828, 20.593], [4.234, 1.339, 24.676], [4.8, 5.148, 19.239], [3.092, 6.584, 24.251], [9.944, 4.199, 17.14], [8.325, 5.398, 16.445], [2.228, 6.852, 20.587], [3.233, 4.842, 20.462], [4.887, 3.602, 14.959], [3.062, 9.978, 17.439], [0.431, 4.839, 23.149], [1.034, 6.58, 18.955], [1.797, 8.336, 24.62], [7.074, 3.868, 16.704], [6.22, 6.647, 18.863], [8.343, 10.084, 24.252], [7.046, 1.339, 24.631], [1.758, 10.085, 20.47], [8.133, 8.727, 19.932], [4.236, 4.83, 24.67], [0.429, 8.338, 23.145], [5.678, 8.336, 23.151], [3.074, 8.595, 20.657], [5.349, 9.837, 18.875], [6.16, 4.921, 20.896], [0.75, 1.276, 16.722], [9.064, 6.546, 17.857], [0.846, 7.955, 16.806], [7.562, 1.007, 19.188], [1.994, 5.245, 16.569], [5.123, 3.602, 11.541], [9.171, 9.603, 17.555], [4.885, 5.78, 14.78], [8.7, 1.018, 14.049], [9.17, 6.414, 20.283], [2.308, 6.88, 17.228], [3.447, 5.535, 12.695], [7.605, 0.234, 17.382], [5.644, 1.294, 17.072], [0.142, 4.704, 13.78], [0.145, 4.198, 11.9], [4.024, 0.74, 18.157], [3.571, 6.876, 18.747], [3.878, 7.415, 16.153], [8.574, 3.71, 19.721], [2.278, 0.187, 12.728], [9.258, 5.523, 14.694], [6.552, 6.584, 16.079], [5.306, 3.214, 16.679], [9.871, 9.99, 15.032], [8.233, 1.357, 16.143], [0.781, 9.661, 18.805], [7.982, 9.657, 11.512], [0.538, 9.94, 16.407]]}, "structure_after_r2SCAN": {"cell_angstrom": [10.5, 10.5, 30.0], "elements": "O Si Si O O Si Si O O Si O O O O O O Si Si O O O O O Si O O O O O Si O O Si Si Si O O O O O Si O Si O O Si O Si O O O O O O Si Si Si O Si O Si O O O O O Si Si Si O O O O O Hf O O O O O Hf O Hf O Hf O O O O Hf O O O O O Hf O Hf Hf O Hf O O Hf Hf O O O O Hf O O Hf O O Hf Hf O Hf Hf O Hf Hf O O O Hf O O O O Hf O Hf O O Hf Hf O O O O O O O O O O Y Y O Nb O Nb O Nb O Nb O O O O O O Nb O O O O Nb", "tags": "10001001011011011111001100001111101001110010110010011001110010110010011122221221212122121122222112222121121211221221121211111121211221122211111111111111111111111111111111", "positions_angstrom": [[1.447, 1.639, 10.722], [0.858, 0.258, 6.71], [0.683, 7.931, 6.363], [0.767, 7.976, 7.993], [3.387, 2.304, 17.202], [5.648, 7.048, 6.617], [1.409, 3.101, 6.776], [5.932, 5.668, 12.85], [6.904, 7.275, 5.565], [5.409, -0.026, 13.057], [10.399, 10.225, 11.976], [8.52, 2.298, 8.238], [4.771, 1.036, 12.007], [6.653, 9.161, 16.627], [2.857, 6.079, 8.082], [5.568, 9.093, 12.171], [2.834, 9.517, 13.788], [5.027, 2.085, 10.832], [8.379, 5.104, 11.641], [1.796, 9.404, 10.426], [10.346, 3.455, 6.517], [1.143, 9.414, 5.829], [1.138, 3.375, 14.737], [9.489, 9.151, 11.126], [4.306, 6.373, 5.961], [8.108, 4.556, 7.016], [7.948, 8.412, 7.65], [8.141, 2.042, 5.765], [9.564, 7.515, 11.291], [7.604, 2.568, 9.547], [9.029, 3.092, 13.356], [2.173, 6.708, 10.739], [4.89, 5.127, 11.783], [8.178, 8.204, 6.029], [6.66, 8.818, 11.063], [1.36, 10.481, 8.233], [1.685, 6.778, 5.835], [3.811, 2.044, 9.75], [6.258, 9.4, 9.617], [4.324, 10.014, 14.164], [8.206, 0.493, 6.318], [6.148, 6.028, 7.765], [9.128, 3.679, 11.844], [6.993, 0.261, 7.413], [2.863, 8.081, 12.994], [1.414, 0.166, 11.424], [1.627, 2.932, 8.363], [8.802, 3.104, 6.842], [9.866, 9.413, 9.584], [5.395, 8.51, 7.346], [6.852, 3.969, 9.268], [8.676, 2.598, 10.761], [4.546, 5.795, 10.298], [9.749, 0.4, 6.833], [2.838, 5.842, 6.488], [2.32, 2.681, 9.787], [8.406, 6.457, 10.777], [7.014, 7.262, 10.908], [6.639, 9.308, 8.082], [1.596, 1.596, 6.142], [2.387, 6.668, 12.373], [2.412, 4.269, 6.203], [6.76, 0.505, 13.673], [6.388, 1.639, 10.036], [9.667, 7.594, 5.839], [8.064, 9.692, 5.324], [3.008, 5.709, 9.717], [0.899, 9.18, 9.084], [7.376, 5.182, 8.334], [8.483, 6.009, 9.207], [1.148, 6.185, 13.291], [2.487, 4.242, 10.201], [4.611, 6.462, 22.841], [4.281, 8.211, 24.652], [3.132, 9.962, 24.226], [7.09, 4.712, 24.605], [0.691, 4.542, 20.974], [9.534, 8.215, 24.649], [7.132, 9.965, 22.646], [0.84, 1.278, 21.026], [0.469, 1.212, 23.119], [0.584, 8.175, 20.932], [5.725, 4.711, 23.127], [3.088, 1.087, 19.78], [3.135, 2.961, 24.223], [1.838, 4.717, 24.602], [5.547, 3.112, 18.968], [7.138, 6.456, 22.644], [1.948, 9.525, 15.09], [9.928, 8.008, 18.996], [4.608, 2.962, 22.833], [4.607, 9.965, 22.841], [9.86, 6.465, 22.836], [1.836, 1.212, 24.592], [9.533, 4.717, 24.652], [6.657, 9.912, 20.422], [5.949, 8.13, 21.087], [8.388, 6.462, 24.229], [5.724, 1.214, 23.13], [9.531, 1.208, 24.647], [8.387, 2.963, 24.234], [4.662, 4.802, 17.203], [1.883, 2.966, 22.639], [6.974, 2.808, 20.333], [10.092, 4.758, 19.138], [7.139, 2.962, 22.648], [5.934, 1.196, 21.073], [9.859, 2.966, 22.844], [1.226, 3.364, 18.799], [1.993, 2.938, 20.563], [9.853, 9.962, 22.831], [7.092, 8.212, 24.598], [5.586, 7.688, 17.307], [1.883, 9.959, 22.638], [1.888, 6.462, 22.639], [1.361, 3.068, 16.81], [7.337, 6.701, 20.571], [4.278, 1.216, 24.651], [4.852, 5.012, 19.211], [3.135, 6.461, 24.227], [10.005, 4.086, 17.107], [8.402, 5.298, 16.411], [2.273, 6.723, 20.558], [3.282, 4.718, 20.436], [4.967, 3.461, 14.922], [3.11, 9.876, 17.416], [0.474, 4.716, 23.124], [1.094, 6.455, 18.915], [1.84, 8.214, 24.596], [7.137, 3.775, 16.669], [6.282, 6.499, 18.841], [8.387, 9.961, 24.228], [7.089, 1.216, 24.606], [1.786, 9.963, 20.442], [8.171, 8.6, 19.904], [4.28, 4.708, 24.646], [0.473, 8.216, 23.121], [5.721, 8.213, 23.127], [3.103, 8.47, 20.62], [5.397, 9.724, 18.862], [6.204, 4.792, 20.87], [0.782, 1.172, 16.691], [9.121, 6.445, 17.815], [0.909, 7.845, 16.759], [7.623, 0.875, 19.171], [2.037, 5.136, 16.507], [5.11, 3.547, 11.507], [9.204, 9.477, 17.522], [4.964, 5.644, 14.777], [8.734, 0.949, 14.03], [9.219, 6.294, 20.238], [2.355, 6.759, 17.195], [3.498, 5.492, 12.682], [7.637, 0.115, 17.365], [5.704, 1.173, 17.066], [0.211, 4.597, 13.775], [0.203, 4.09, 11.889], [4.071, 0.632, 18.139], [3.632, 6.744, 18.714], [3.939, 7.291, 16.125], [8.622, 3.584, 19.682], [2.3, 0.142, 12.734], [9.345, 5.453, 14.674], [6.612, 6.469, 16.06], [5.389, 3.082, 16.646], [9.889, 9.902, 15.017], [8.257, 1.244, 16.128], [0.817, 9.542, 18.767], [8.01, 9.621, 11.516], [0.552, 9.829, 16.4]]}, "run_times": ["melt and quench of 2 cells with the learned potential PET-MAD, 64 runs (170 atoms): 3,307 to 7,091 s each on 4 vCPUs (AMD EPYC, Intel Xeon).", "r²SCAN relaxation, 127 runs (170 atoms): 112 to 1,051 s each on 16 vCPUs (AMD EPYC, Intel Xeon).", "HSE06 single point, 4 runs (170 atoms): 429 to 949 s each on 16 vCPUs (AMD EPYC, Intel Xeon)."]}